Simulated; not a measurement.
{"formula": "La6Mg23P", "space_group": "Fm-3m", "property": "Bader charges", "method": {"name": "r²SCAN, with Bader's analysis of the density", "program": "our DFT code", "known_error": "In our tests on over 100 crystals, our DFT code's and VASP's mean charges of an element differed by 0.01 e in the median, and by about 0.3 e at most, in perchlorates, where our DFT code's match a calculation with all the electrons."}, "notes": ["Sites are numbered by element in the order of the structure's list, and are given only where an element's atoms differ by 0.05 e or more.", "A Bader charge is not an oxidation state: in a salt it's usually smaller, and in an alloy it also counts how the atoms share the space.", "Our own script averages the atoms' charges, and gives any maximum of the density on a bond between two like atoms of a non-metal or metalloid to those atoms.", "Electrons between the atoms, as in an electride, count as an atom's unless the density has a maximum there."], "structure": {"cell": {"a": 14.628}, "sites": [["La", "24e", 0.2979, 0, 0], ["Mg", "4a", 0, 0, 0], ["Mg", "24d", 0, 0.25, 0.25], ["Mg", "32f", 0.1221, 0.1221, 0.1221], ["Mg", "32f", 0.3272, 0.3272, 0.3272], ["P", "4b", 0.5, 0.5, 0.5]], "relaxed_in": "r²SCAN", "starting_structure": "a measured one from the Crystallography Open Database"}, "values": {"mean_charges_e": {"La": 1.14, "Mg": -0.22, "P": -1.9}, "charges_of_unlike_sites_e": {"Mg1": 0.29, "Mg2": -0.03, "Mg3": 0.13, "Mg4": -0.76}, "mean_basin_volumes_Å3": {"La": 29.0, "Mg": 25.1, "P": 31.4}}, "ground_state": {"method": "r²SCAN", "program": "our DFT code", "energy_above_hull_meV_per_atom": 0, "magnetic_order": "none"}, "run_times": {"this_property": ["Our DFT code, r²SCAN single point with Bader charges (30 atoms, 5×5×5 k-mesh): 26 s on 16 vCPUs (AMD EPYC)."]}}